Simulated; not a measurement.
{"material": "amorphous Si₉₁Mg₉ oxynitride with 82% N", "family": "silicate glasses and oxynitrides", "design": {"base": "Si", "second": "Mg", "second_percent": 9, "third": null, "third_percent": 0, "fourth": null, "fourth_percent": 0, "nitrogen": 82}, "nominal_atomic_percent": {"Mg": 3.82, "N": 47.17, "O": 10.36, "Si": 38.65}, "method": "The learned potential PET-MAD-S 1.6 cooled 6 melts of about 100 atoms (starting temperature 3600 to 4200 K) at 80 to 93 K/ps, with its pressure corrected to DFT's, to 45% of their starting temperature, and then to 300 K in a few ps. r²SCAN+rVV10 then relaxed each glass's atoms and volume at 0 K. Springs kept the hot anions from pairing. So fast a quench leaves more disorder than a real glass has, and the composition may really crystallise or unmix. VASP then calculated the cells in r²SCAN+rVV10 at one k-point, without spin. A cell counts as relaxed if no force is over 0.15 eV/Å. A learned potential proposes how the ions follow a strain or a field, and directions in which it slides are pinned. That can leave one cell's modulus a fifth too high. The moduli are Voigt's averages, an upper bound. Neighbours are counted within 1.32 times the cation's usual distance to its three nearest anions, and their means are over the cations. The mean bond length averages each kind of bond's median. The formation energy is from the elements' crystals and molecules, whose runs had their own cutoff and k-meshes, with no correction. The electrons' responses are plain r²SCAN's. The spectrum is of independent electrons on a finer mesh, with the empty bands raised by HSE06's shift. Tauc's line is fitted where α is 30,000 to 200,000 per cm, and no gap is given where it ends well below the cells' lowest transitions. The index is at 633 nm, from ε∞ in a finite field, with that spectrum's dispersion.", "check_against_measurements": {"summary": "Against measurements on dense films and bulk glasses of oxides and oxynitrides, this method's mean error, and its root-mean-square error in a change, were: density 1% low and 5% (45 cases); Young's modulus 18% low and 21% (29 cases); index 1% high and 3% (34 cases); dielectric constant κ 3% low and 37% (76 cases); Tauc gap 13% low and 23% (31 cases, and 1 with no value). Over amorphous materials of all sorts, they were 1% high and 2% for 50 bond lengths, and 1% high and 13% for 53 coordination numbers. No formation energy or thermal conductivity was compared.", "properties": {"density": {"bar": "met", "least_change_taken_as_resolved": "12%"}, "Young's modulus": {"bar": "missed, with an error in a change of 21% (23% among films), against a bar of 11% and 64% for predicting no change", "least_change_taken_as_resolved": "26%"}, "refractive index": {"bar": "missed, with an error in a change of 4.1% among films, against a bar of 3.5% and 19% for predicting no change", "least_change_taken_as_resolved": "7%"}, "dielectric constant κ": {"bar": "missed, with an error in a change of 37% (45% among films), against a bar of 15% and 90% for predicting no change", "least_change_taken_as_resolved": "45%"}, "Tauc gap": {"bar": "missed, with an error in a change of 23%, against a bar of 9% and 39% for predicting no change", "least_change_taken_as_resolved": "26%"}, "mean bond length": {"bar": "missed, with an error in a change of 2.7% among films, against a bar of 2% and 22% for predicting no change", "least_change_taken_as_resolved": "4%"}, "mean coordination number": {"bar": "missed, with an error in a change of 13% (15% among films), against a bar of 10% and 69% for predicting no change", "least_change_taken_as_resolved": "17%"}}}, "density_g_per_cm3": {"mean": 2.953, "standard_error": 0.036, "cells": 6}, "youngs_modulus_gpa": {"mean": 215.338, "standard_error": 5.17, "cells": 6}, "refractive_index": {"mean": 1.957, "standard_error": 0.011, "cells": 4}, "static_dielectric_constant": {"mean": 8.349, "standard_error": 0.233, "cells": 4}, "tauc_gap_ev": {"mean": 4.527, "standard_error": 0.102, "cells": 4}, "mean_coordination": {"mean": 4.075, "standard_error": 0.021, "cells": 6}, "mean_bond_length_angstrom": {"mean": 1.77, "standard_error": 0.003, "cells": 6}, "formation_energy_ev_per_atom": {"mean": -1.37, "standard_error": 0.009, "cells": 6}, "reuss_lower_bound_on_youngs_modulus_gpa": 208.446, "neighbours": {"Mg": {"N": {"number": 3.913, "median_distance_angstrom": 2.156}, "O": {"number": 0.87, "median_distance_angstrom": 2.084}}, "N": {"Mg": {"number": 0.319, "median_distance_angstrom": 2.156}, "Si": {"number": 2.851, "median_distance_angstrom": 1.739}}, "O": {"Mg": {"number": 0.323, "median_distance_angstrom": 2.084}, "Si": {"number": 1.952, "median_distance_angstrom": 1.641}}, "Si": {"N": {"number": 3.481, "median_distance_angstrom": 1.739}, "O": {"number": 0.524, "median_distance_angstrom": 1.641}}}, "spectrum": {"note": "Near and below the gap it includes the defect states that so fast a quench leaves.", "photon_energy_ev": [3.5, 4.0, 4.5, 5.0, 5.5, 6.0, 6.5, 7.0, 7.5], "epsilon_2": [0.0, 0.007, 0.037, 0.161, 0.324, 0.694, 1.102, 1.66, 2.188]}, "notes_on_the_results": {"remarks": ["HSE06's highest filled and lowest empty levels at Γ, which may be a defect's, lie 4.34, 3.94, 4.00, 4.15 eV apart in the cells. It puts the six levels on each side of the gap 0.91 eV further apart, on average, than r²SCAN does.", "Tauc's line is fitted to the cells' mean r²SCAN spectrum of independent electrons, raised by that much, where α is 30,000 to 200,000 cm⁻¹. α first reaches 10,000 cm⁻¹ at 4.70 eV and 100,000 cm⁻¹ at 6.10 eV.", "The cells' own indices are 1.962, 1.967, 1.973, 1.925, and those cells' mean density is 2.968 g/cm³."]}, "run_times": ["melt and quench on the learned potential PET-MAD-S 1.6 (with VASP's single points, to correct its pressure), 5 runs (99 to 101 atoms): 6,084 to 7,688 s each on 4 vCPUs (AMD EPYC).", "r²SCAN+rVV10 relaxation in VASP, 6 runs (97 to 101 atoms): 164 to 398 s each on 16 vCPUs (AMD EPYC, Intel Xeon).", "r²SCAN response to a field in VASP, 4 runs (97 to 101 atoms): 509 to 838 s each on 16 vCPUs (AMD EPYC, Intel Xeon).", "r²SCAN+rVV10 force constants in VASP, 4 runs (97 to 101 atoms): 297 to 389 s each on 16 vCPUs (AMD EPYC, Intel Xeon).", "r²SCAN+rVV10 elastic constants in VASP, 6 runs (97 to 101 atoms): 520 to 752 s each on 16 vCPUs (AMD EPYC, Intel Xeon).", "HSE06 levels in VASP, 4 runs (97 to 101 atoms): 86 to 117 s each on 16 vCPUs (AMD EPYC, Intel Xeon).", "r²SCAN optical spectrum in VASP, 4 runs (97 to 101 atoms): 307 to 663 s each on 16 vCPUs (AMD EPYC, Intel Xeon).", "melt and quench on the learned potential PET-MAD-S 1.6 (97 atoms): 3,723 s on 4 vCPUs (AMD EPYC)."]}